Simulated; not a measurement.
{"molecule": "As(vinyl)", "what": "The cross section and rate for the ionisation of vinylarsenic by electrons, with its polarisability, in the gas", "formula": "C2H3As", "ligands": {"vinyl": "vinyl"}, "about": "Each species is calculated as one molecule in vacuum, in its lowest form found. Molecules are chosen to fill series, and some have never been made.", "series": ["The ions of M(vinyl), in the gas", "The ions of AsX, in the gas", "The ions of AsHₙ(vinyl), in the gas", "The ions of As(vinyl)ₙ, in the gas"], "method": {"structure": "The lowest form found of the neutral, a triplet, from starts that the learned potential OrbMol-v2 proposed. It was relaxed in ωB97X-D3(BJ), in PySCF.", "cross_section": "The binary-encounter-Bethe (BEB) model of Kim and Rudd (Phys. Rev. A 50, 3954), a formula with no fitted constant, on the binding and kinetic energies of Hartree–Fock orbitals from PySCF 2.15.1. Those are in def2-TZVP. The level with the largest share (96%) of the orbital that ωB97X-D3(BJ)'s ion lacks is moved to ωB97M-V's vertical ionisation energy, as is any that lies above that, and the others keep Hartree–Fock's energies, which are often too deep. The rates depend strongly on those levels, so they're rougher than the peak. It's the total over all the ions that a collision gives, but leaves out excitation followed by autoionisation. Orbitals of like energies are listed together. Atoms beyond Ne have that basis uncontracted, and SBKJC core potentials, after Huo and Kim (Chem. Phys. Lett. 319, 576). Ionisation from those cores is left out.", "on_G₀W₀'s_levels": "The same sum, on ωB97X-D3(BJ)'s orbitals in that basis, with their binding energies from PySCF's G₀W₀ (density-fitted, by analytic continuation), and with no level moved. Each estimates a band of the photoelectron spectrum, without spin–orbit coupling, though beyond about 20 eV a real band often breaks up into satellites. Levels that DFT puts deeper than 40 eV only keep DFT's energies, and are marked so. A level's make-up is Löwdin's, in the free atoms' orbitals. Each spin has levels of its own, which only roughly stand for the ion's multiplets.", "dipole_and_polarisability": "ωB97M-V without its VV10 term, in PySCF, with all electrons in x2c-TZVPPall and diffuse functions. The polarisability is the electronic part alone, from the dipole in small static fields."}, "checks_against_measurements": ["On 13 measured peak cross sections of main-group molecules (etchants, CO2 and halides of Si, Ga, Ge and Sn), BEB on Hartree–Fock's levels is off by a mean of 1.54 Å² (20.6%), and it misses the limits that were set beforehand (20% in values, 50% in their differences, and 85% of those with the right sign). Its mean signed error is -9.8%, and its largest is 3.71 Å². Its differences between related molecules are 38% off, and 10 of the 11 that are clearly not zero have the right sign. On those 13, BEB on G₀W₀'s levels is off by 22.7%, and misses the limits too. On 7 more (alcohols, oxides of nitrogen and C2H2), which are too few to judge, the two are off by 12.5% and 20.6%, or 16.1% and 19.5% with a rough value for SiMe4.", "The rates, and the cross sections away from the peak, aren't checked.", "On 240 measured photoelectron bands up to 20 eV, of 50 small closed-shell molecules with no metal (matched in order), G₀W₀ is off by a mean of 0.24 eV (1.6%) and at most 1.0 eV, which passes the limit of 3% that was set beforehand. On 58 measured first bands of closed shells, many with heavy atoms, G₀W₀ is off by a mean of 0.15 eV (1.3%) and at most 0.5 eV, which passes the limit of 3% that was set beforehand. Radicals' aren't checked.", "On 16 measured polarisabilities (of hydrides, halides, three metallocenes and OsO4), ωB97M-V is off by a mean of 0.31 Å³ (3.6%), which passes the limit of 6% that was set beforehand, as do its trends. It had no case like this one, so this counts as unchecked."], "vertical_ionisation_energy_eV": {"ωB97M-V": 8.26, "PBE0-D3(BJ)": 8.36, "r²SCAN-D4": 8.44, "B2GP-PLYP-D3(BJ)": 8.23, "CCSD(T)": 8.38}, "Hartree–Fock_orbitals_[binding_eV,kinetic_eV,electrons]": [[9.0, 18.1, 1, "moved to the ionisation energy"], [9.4, 14.6, 1], [11.0, 22.8, 1], [11.1, 25.7, 1], [11.5, 24.7, 1], [11.8, 22.9, 1], [14.9, 26.6, 1], [15.4, 29.8, 1], [16.7, 30.4, 1], [17.2, 28.5, 1], [18.4, 21.0, 1], [20.1, 26.8, 1], [21.8, 30.9, 1], [23.4, 20.8, 1], [28.5, 39.2, 2], [305.9, 435.9, 4]], "BEB_cross_section_Å²": {"10 eV": 0.324, "12 eV": 0.981, "15 eV": 2.28, "20 eV": 4.23, "30 eV": 6.85, "50 eV": 8.66, "70 eV": 8.8, "100 eV": 8.27, "200 eV": 6.25, "500 eV": 3.53, "1000 eV": 2.11}, "its_peak": {"eV": 63, "Å²": 8.83}, "BEB_rate_coefficient_for_Maxwellian_electrons_m³_per_s": {"kT = 2 eV": {"value": 4.9e-16, "with_the_methods'_highest_and_lowest_ionisation_energies": [4.7e-16, 5e-16]}, "kT = 3 eV": {"value": 3.2e-15, "with_the_methods'_highest_and_lowest_ionisation_energies": [3e-15, 3.2e-15]}, "kT = 5 eV": {"value": 1.7e-14, "with_the_methods'_highest_and_lowest_ionisation_energies": [1.6e-14, 1.7e-14]}, "kT = 10 eV": {"value": 7.3e-14, "with_the_methods'_highest_and_lowest_ionisation_energies": [7.2e-14, 7.3e-14]}}, "on_G₀W₀'s_levels": {"G₀W₀_levels_[binding_eV,kinetic_eV,electrons,make-up]": [[8.4, 18.5, 1, "76% As 4p, 23% C 2p"], [8.9, 15.0, 1, "96% As 4p"], [10.7, 24.7, 1, "39% As 4p, 31% C 2p"], [10.7, 26.0, 1, "92% C 2p"], [11.3, 24.0, 1, "80% C 2p"], [11.3, 25.6, 1, "37% As 4p, 36% C 2p"], [14.3, 29.8, 2, "54% C 2p, 30% H 1s"], [15.5, 29.6, 1, "61% C 2p, 24% H 1s"], [15.9, 28.7, 1, "62% C 2p, 25% H 1s"], [17.3, 22.2, 1, "46% C 2p, 30% As 4s"], [18.2, 27.4, 1, "36% C 2p, 24% H 1s"], [19.8, 28.7, 1, "28% C 2p, 28% C 2s"], [20.5, 22.2, 1, "44% As 4s, 25% C 2p"], [24.6, 39.2, 2, "64% C 2s"], [280.0, 435.4, 4, "99% C 1s", "DFT's"]], "BEB_cross_section_Å²": {"10 eV": 0.357, "12 eV": 1.12, "15 eV": 2.51, "20 eV": 4.66, "30 eV": 7.53, "50 eV": 9.4, "70 eV": 9.51, "100 eV": 8.9, "200 eV": 6.7, "500 eV": 3.77, "1000 eV": 2.25}, "its_peak": {"eV": 62, "Å²": 9.56}, "BEB_rate_coefficient_for_Maxwellian_electrons_m³_per_s": {"kT = 2 eV": 5.4e-16, "kT = 3 eV": 3.5e-15, "kT = 5 eV": 1.8e-14, "kT = 10 eV": 8e-14}, "agreement": "Its first level, at 8.43 eV, is 2% above ωB97M-V's vertical ionisation energy without its spin–orbit shift. Its peak is 8% above that on Hartree–Fock's levels, and its rate at kT = 3 eV is 10% above theirs."}, "in_ωB97M-V": {"dipole_moment_D": 0.9, "mean_polarisability_Å³": 8.8}, "atoms_in_ωB97X-D3(BJ)_Å": "As 0.000 0.000 0.000; C -1.875 -2.153 0.237; C -1.515 -0.935 0.662; H -1.309 -2.680 -0.526; H -2.746 -2.662 0.639; H -2.114 -0.446 1.429", "run_times": ["ωB97X-D3(BJ) relaxations of a neutral species, with its vibrations, and its single points in four functionals and with spin–orbit coupling, and its ions at that structure, its Hartree–Fock orbitals and its dipole in small fields, in PySCF (6 atoms): 448 s on 4 vCPUs (AMD EPYC).", "ωB97X-D3(BJ) single points of a neutral and its cation, with the neutral's Hartree–Fock orbitals and G0W0 levels, in PySCF (6 atoms): 40 s on 4 vCPUs (AMD EPYC)."]}